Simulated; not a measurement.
{"formula": "SnSiO3", "space_group": "R-3", "property": "lattice thermal conductivity", "of": {"temperature_K": 600}, "method": {"name": "the phonons' Boltzmann equation with three-phonon, four-phonon and isotope scattering, and wave-like tunnelling between branches, on forces from r²SCAN+rVV10", "program": "The DFT code, phono3py 4.13 and FourPhonon 1.3, with our own scripts for the force constants", "known_error": "In our test of r²SCAN+rVV10 near 300 K on 14 crystals of layers or chains, and none of molecules, it was typically a factor of 1.4 from the measured value, and mostly too high."}, "notes": ["The conductivity is a mean over directions, for the perfect lattice as it is at 0 K, whether or not that survives to this temperature.", "The force constants were fitted to the forces in 142 randomly displaced supercells, with Born charges found by perturbation theory with r²SCAN.", "The strongest bonds set the cubic forces' share, which says little of a loosely held atom.", "The carriers' medians are weighted by the heat that each mode carries, and that of the free path needn't be the product of the other two. These medians follow whichever modes still carry the heat, so more scattering can raise them.", "Branches are counted from the lowest at each wavevector.", "The phonons' mesh has 1,089 wavevectors, and a listed mode's share of the heat is that of all its equivalent wavevectors together. The modes nearest Γ also stand for the longer waves that the mesh misses, so their shares, and those of the lowest frequencies, depend on the mesh.", "Tunnelling between branches is in the conductivity, and is left out of the shares of the heat and of the medians.", "The crystal is taken as perfectly ordered, and any mixing of its elements on one kind of site, as in a solid solution, would usually lower the conductivity, and greatly if their masses differ widely.", "Wavevectors q are in the reciprocal axes of the conventional cell.", "The values leave out spin–orbit coupling.", "The remaining notes are on the crystal's structure and ground state.", "The gap in r²SCAN+rVV10 is typically 20 to 30% too narrow, by our tests."], "caution": "Some of these results are doubtful; see the notes after them.", "values": {"conductivity_W_per_m_K": 12, "conductivity_by_axis_W_per_m_K": null, "isotopically_pure_conductivity_W_per_m_K": 13, "conductivity_in_100_nm_grains_W_per_m_K": 6.1, "frequency_below_which_heat_is_carried_in_100_nm_grains_cm-1": {"50%": 79, "90%": 440}, "percent_of_heat_by_the_lowest_three_branches_in_100_nm_grains": 68, "lattice_thermal_diffusivity_mm2_per_s": 4.5, "isochoric_heat_capacity_MJ_per_m3_K": 2.76, "heat_carriers": {"median_free_path_nm": 69, "median_speed_km_per_s": 3.1, "median_lifetime_ps": 16, "percent_of_heat_capacity_that_carries_half_the_heat": 0.83}, "frequency_below_which_heat_is_carried_cm-1": {"50%": 57, "90%": 308}, "percent_of_heat_by_frequency_cm-1": {"0 to 50": 33, "50 to 100": 45, "100 to 150": 4, "150 to 200": 5, "200 to 250": 2, "250 to 300": 2, "300 to 350": 1, "350 to 400": 2, "400 to 450": 1, "450 to 500": 2, "over 500": 4}, "percent_of_heat_by_branch": {"1": 22, "2": 23, "3": 35, "4": 0, "5": 1, "6": 1, "7 to 30": 17}, "modes_that_carry_the_most_heat": [{"branch": 3, "at": "q = (0, 0, 1/3)", "equivalent_wavevectors": 2, "frequency_cm-1": 13, "speed_km_per_s": 2.3, "lifetime_ps": 1400, "percent_of_heat": 6.5}, {"branch": 3, "at": "q = (1/11, 0, 0)", "equivalent_wavevectors": 6, "frequency_cm-1": 54, "speed_km_per_s": 6.8, "lifetime_ps": 30, "percent_of_heat": 5.4}, {"branch": 3, "at": "q = (1/11, 0, 1/3)", "equivalent_wavevectors": 6, "frequency_cm-1": 56, "speed_km_per_s": 6.5, "lifetime_ps": 28, "percent_of_heat": 3.8}, {"branch": 3, "at": "q = (0, 1/11, 1/3)", "equivalent_wavevectors": 6, "frequency_cm-1": 54, "speed_km_per_s": 6.5, "lifetime_ps": 26, "percent_of_heat": 3.4}, {"branch": 2, "at": "q = (1/11, 0, 0)", "equivalent_wavevectors": 6, "frequency_cm-1": 33, "speed_km_per_s": 4.3, "lifetime_ps": 44, "percent_of_heat": 3.2}, {"branch": 2, "at": "q = (0, 1/11, 1/3)", "equivalent_wavevectors": 6, "frequency_cm-1": 36, "speed_km_per_s": 4.3, "lifetime_ps": 42, "percent_of_heat": 2.4}, {"branch": 2, "at": "q = (1/11, 0, 1/3)", "equivalent_wavevectors": 6, "frequency_cm-1": 34, "speed_km_per_s": 4.2, "lifetime_ps": 43, "percent_of_heat": 2.3}, {"branch": 3, "at": "q = (1/11, 0, 2/3)", "equivalent_wavevectors": 6, "frequency_cm-1": 60, "speed_km_per_s": 6.0, "lifetime_ps": 21, "percent_of_heat": 1.8}], "heat_capacity_weighted_anharmonic_linewidth_percent_of_frequency": 2.3, "cubic_forces_at_classical_thermal_displacements_percent_of_harmonic": 16, "four_phonon_percent_of_heat_carrying_phonons_scattering": 4, "tunnelling_percent_of_conductivity": 5}, "structure": {"cell": {"a": 4.69, "c": 20.961}, "sites": [["Sn", "6c", 0, 0, 0.1043], ["Si", "6c", 0, 0, 0.3333], ["O", "18f", 0.0003, 0.3714, 0.0466]], "relaxed_in": "r²SCAN+rVV10", "starting_structure": "a calculated one from the Open Quantum Materials Database"}, "ground_state": {"method": "r²SCAN+rVV10", "program": "dft", "energy_above_hull_meV_per_atom": 50, "magnetic_order": "none"}, "notes_on_the_results": {"notes": ["The values by direction aren't settled, since the mesh of phonons is too coarse for them.", "The conductivity would be 86% higher without four-phonon scattering, and 25% lower in the relaxation-time approximation. The rise without four-phonon scattering is more than those collisions' share suggests, partly since it rests on modes with little other scattering, which are sampled coarsely.", "Our own correction for the longest sound waves, which phono3py's mesh samples poorly, gives 12% of the conductivity.", "The grains' walls are taken to scatter every phonon. The conductivity in grains includes 0.54 W/(m K) of tunnelling, which was calculated again with the walls' scattering added to the modes' widths.", "Tunnelling isn't calculated again for the mean values without four-phonon scattering and with one isotope of each element, but is held at 0.56 W/(m K).", "By the fitted force constants, the lowest optical mode at Γ is 125 cm⁻¹, moving the atoms mostly perpendicular to c, with 99% of its kinetic energy on Sn; and the lowest mode of the waves that double the cell, at q = (0, 0, 3/2), is 35 cm⁻¹, moving the atoms mostly perpendicular to c, with 59% of its kinetic energy on Sn, 26% on O and 15% on Si. Under 40 cm⁻¹ the fit can be off by tens of cm⁻¹, and can hide a weak instability. A mode can be low because its atoms are heavy, so these shares needn't show which atom is held most loosely.", "A separate calculation of its harmonic spectrum, by frozen waves, found no imaginary mode at its own wavevectors.", "The remaining notes are on the crystal's structure and ground state.", "Another structure of this formula, one from the Materials Project in space group P2/c, lies 12 meV per atom below the crystal."]}, "run_times": {"this_property": ["Drawing of randomly displaced supercells: 2 s on 4 vCPUs (AMD EPYC).", "r²SCAN+rVV10 single point, 140 runs: from 4 s (30 atoms, 16 k-points) to 16 s (50 atoms, 16 k-points) on 16 vCPUs (AMD EPYC), summing to 21 min.", "r²SCAN+rVV10 single point, 6 runs: from 12 s (30 atoms, 12 k-points) to 15 s (40 atoms, 2×2×2 k-mesh) on 4 vCPUs (AMD EPYC), summing to 79 s.", "r²SCAN DFPT permittivity and Born charges with their ground state (10 atoms, 81 k-points, further k-points of its own for the field's response): 11 s on 16 vCPUs (AMD EPYC).", "phono3py and FourPhonon, phonon Boltzmann transport with three-phonon scattering and randomly sampled four-phonon processes, after a fit of force constants to given forces (10 atoms, 1,089 three-phonon q-points): 7.2 min on 16 vCPUs (AMD EPYC).", "Together these used 7.7 vCPU-hours."]}}